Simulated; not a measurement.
{"formula": "Tl4WO5", "space_group": "I4/m", "property": "refractive index and optical absorption", "method": {"name": "r²SCAN by independent particles, moved to HSE06's gap, without excitons, local fields, phonons or spin–orbit coupling", "program": "dft", "known_error": "In our tests on 54 crystals with direct gaps over 1.2 eV, it missed the refractive index measured below the gap by 3% on average, while Abbe numbers were about a quarter too high, and absorption near the edge was often only half the measured."}, "notes": ["If p, d or f levels of Tl and W form a band edge, spin–orbit coupling mixes them, which can brighten a weak or forbidden transition, though not one that parity forbids, and can shrink the spread between polarisations.", "The onsets share the error of HSE06's gap. In our tests on 25 oxides of early transition metals to which it gave 2 to 4 eV, HSE06 missed the measured gap, mostly an edge of absorption, by 0.4 eV on average, and was usually too wide.", "Coordinates of k are in the reciprocal axes of the conventional cell.", "The remaining notes are on the crystal's structure and ground state.", "The gap in r²SCAN is typically 20 to 30% too narrow, by our tests.", "With spin–orbit coupling a gap in r²SCAN is usually too narrow, so it needn't be nearer the real one than the gap without."], "caution": "Some of these results are doubtful; see the notes after them.", "structure": {"cell": {"a": 9.654, "c": 3.894}, "sites": [["Tl", "8h", 0.2007, 0.4091, 0], ["W", "2a", 0, 0, 0], ["O", "2b", 0, 0, 0.5], ["O", "8h", 0.1427, 0.8616, 0]], "relaxed_in": "r²SCAN", "starting_structure": "a calculated one from the Alexandria database"}, "values": {"refractive_index_at_long_wavelengths": 2.65, "electronic_permittivity": 7.01, "refractive_index_at_589_nm": 2.89, "refractive_index_at_589_nm_by_polarisation": {"across c": 2.88, "along c": 2.9}, "birefringence_at_long_wavelengths": 0.004, "birefringence_at_589_nm": 0.022, "abbe_number": null, "onset_of_direct_absorption_at_1_per_μm_eV": 2.79, "onset_above_band_gap_eV": 0.28, "onset_of_direct_absorption_at_10_per_μm_eV": 3.34, "direct_absorption_at_589_nm_per_μm": 0, "efficiency_of_an_ideal_solar_cell_0.5_μm_thick_by_direct_absorption_percent": 6.3}, "ground_state": {"method": "r²SCAN", "program": "dft", "energy_above_hull_meV_per_atom": 11, "magnetic_order": "none"}, "notes_on_the_results": {"notes": ["Every transition is moved up by 0.55 eV, which makes the least direct gap 2.79 eV, as in HSE06. The band gap in HSE06 is 2.51 eV, and without phonons nothing is absorbed between the two.", "The transition across r²SCAN's least direct gap, at a point near k = (0.55, 0.4, 0), is weak: its Kane energy 2|p|²/m is 0.66 eV, as a mean over polarisations (0.00 across c and 2.0 along c). The first transition at that point whose mean Kane energy is 1 eV or more lies 1.24 eV higher.", "Some polarisation reaches 1 per μm at 2.79 eV, and at 2.92 eV all of them do, a spread of 0.13 eV. By axis, it is first reached at 2.92 eV across c and 2.79 eV along c.", "Up to 10 eV, the mean ε₂, smoothed by 0.1 eV, has peaks of 14 at 4.5 eV and 3.7 at 8.3 eV.", "The mean index rises by 0.2425 from 656 to 486 nm, for an Abbe number of 7.8, which doesn't count, since with phonons the crystal would absorb some of that light across its indirect gap.", "Sunlight (AM1.5G) offers 6.0 mA/cm² above the band gap of 2.51 eV, of which a film 500 nm thick on a mirror, with no reflection at its front, absorbs 3.1 by direct transitions. With only the radiative loss of a perfect absorber with that gap, a film's efficiency would be 6.3%.", "Spin–orbit coupling, which is left out, narrows the least direct gap by 0.16 eV, and may move the onsets by as much."]}, "run_times": {"this_property": ["HSE06 single point with band energies (10 atoms, 81 k-points, bands at 9 k-points): 17 s on 16 vCPUs (Intel Xeon).", "r²SCAN single point with independent-particle optics (10 atoms, 80 k-points, 20-point k-mesh for the optics, 90 bands, k·p interpolation between the k-points): 43 s on 4 vCPUs (Intel Xeon).", "r²SCAN single point with independent-particle optics (10 atoms, 80 k-points, 1 k-point for the optics, 21 empty bands): 11 s on 4 vCPUs (Intel Xeon).", "Together these used 8.1 vCPU-minutes."]}}